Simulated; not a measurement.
{"formula": "ScNbW4", "space_group": "F-43m", "property": "optical response and colour of a metal", "method": {"name": "r²SCAN", "program": "dft", "known_error": "In our tests on 21 metals, its reflectance near 633 nm missed the measured one by 4 percentage points in the median, but by 19 to 28 in copper, TiN and AuAl₂, and in an earlier test by 38 in VN."}, "notes": ["The spectrum is that of independent particles, without local fields or spin–orbit coupling. The free electrons' damping isn't calculated, but taken as 0.1 eV. The transitions between bands are smeared by 0.1 eV, and their lifetimes, which would smooth peaks and dips, are left out.", "A reflectance is a flat surface's at normal incidence, and the colour is that of its mirror reflection in daylight. They and ε are means over polarisations. The film is free-standing and has that mean ε, and the sunlight is AM1.5G. The sphere is far smaller than the wavelength, and a value for a range is a mean over photon energy.", "The lowest plasmon is taken as the first energy at which ε₁ rises through zero with an ε₂ under 2, or under 5 if that zero is sharp. The strongest peak of energy loss can lie far higher. Over 8 eV ε₁ often grazes zero, so the plasmon can be many eV wide, and another zero could have counted. Its energy hasn't been tested against measurement."], "structure": {"cell": {"a": 7.534}, "sites": [["Sc", "4a", 0, 0, 0], ["Nb", "4c", 0.25, 0.25, 0.25], ["W", "16e", 0.6251, 0.6251, 0.6251]], "relaxed_in": "r²SCAN", "starting_structure": "a calculated one from the Alexandria database"}, "values": {"unscreened_plasma_energy_of_free_electrons_eV": 4.51, "lowest_plasmon_eV": 20.74, "interband_onset_eV": null, "reflectance_percent": {"450 nm": 60, "550 nm": 61, "633 nm": 58, "650 nm": 59}, "permittivity_at_633_nm": {"ε1": 8.8, "ε2": 33}, "interband_ε2": {"0.5 eV": 12, "0.75 eV": 19, "1 eV": 33, "1.25 eV": 35, "1.5 eV": 34, "2 eV": 33, "3 eV": 21, "5 eV": 15}, "colour_CIELAB": {"L*": 82, "a*": -2, "b*": 0, "C*": 2}, "sunlight_absorbed_by_an_opaque_piece_percent": 41, "daylight_through_a_10_nm_film_percent": 12, "absorption_of_a_small_sphere_in_water_um2_per_um3": {"400 to 700 nm": 9.1, "700 to 1350 nm": 2.9}, "mean_interband_ε2_from_800_to_2500_nm": 28}, "ground_state": {"method": "r²SCAN", "program": "dft", "energy_above_hull_meV_per_atom": 59, "magnetic_order": "none"}, "notes_on_the_results": {"notes": ["The mean ε₁ first rises through zero at 0.64 eV, but with an ε₂ of 19 that is too damped to count as a plasmon. The lowest zero that is sharp, or has little loss, is the plasmon at 20.74 eV.", "Up to 8 eV, the mean ε₂ of the transitions between bands has a local peak of 40 at 1.7 eV. It is already over 1 at 0.3 eV, the lowest energy that is looked at, so no onset is given. A clear window, in which it stays under 1 just above the plasmon, is looked for only where the plasmon lies under 5 eV.", "The absorption of a small sphere of it in water has no strong, clear peak between 0.5 and 5 eV, but rises to 34 μm² per μm³ by 5 eV. The sphere's plasmon needs ε₁ near −3.5 and a small ε₂."]}, "run_times": {"this_property": ["r²SCAN single point with independent-particle optics (6 atoms, 8×8×8 k-mesh, 104 bands, k·p interpolation between the k-points): 29 s on 4 vCPUs (AMD EPYC)."]}}